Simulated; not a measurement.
{"material": "amorphous B₀.₉Ga₀.₁O₁.₅ on GaN", "family": "amorphous insulators on GaN and silicon carbide", "design": {"channel": "GaN", "host": "B", "guest": "Ga", "share": 0.1, "nitrogen": 0}, "what": "band alignment of amorphous B₀.₉Ga₀.₁O₁.₅ on GaN(0001)", "method": "The line-up is the mean of 10 stacks in r²SCAN, and the insulator's edges are the median of 6 vibrating cells in dielectric-dependent PBE0. All were quenched with the learned potential PET-MAD. The channel's edges are HSE06's, with spin–orbit coupling. The code is our DFT code, but for the channel's lattice and spin–orbit shift and the permittivity, which are VASP's. The interfaces are abrupt, with no interlayer. A stack has a gap if r²SCAN gives it over 0.3 eV at its one k-point. The others are averaged in, and the barriers are unsound if they are the majority. The optical permittivity is from r²SCAN in VASP.", "check_against_measurements": {"summary": "Barriers for holes were compared with 18 photoemission values from three groups, mostly of simple oxides on GaN. A change of insulator within one group's values was 0.63 eV off, against 1.03 eV for predicting no change, but among the metal oxides alone it was hardly better than predicting no change. Barriers for electrons failed the same check (1.6 eV off, no better than no change), and oxynitrides, the interface's own dipole and the other properties are unchecked.", "properties": {"barrier for holes": {"bar": "missed, with an error in a change of 0.63 eV, where 0.5 was allowed and predicting no change gives 1.03", "least_change_taken_as_resolved": "0.65 eV"}}, "failed": {"barrier for electrons": "an error in a change of 1.63 eV, against a bar of 0.50 and 1.60 for predicting no change"}}, "known_limit": "Against 12 measured cases on GaN and SiC, ten of this method's conduction edges were within about 0.8 eV, as often high as low. MgO's was about 3 eV too low, and that of an oxide of Al and Ti 1.5 eV too high. So a change in the barrier for electrons between insulators was no better than predicting none.", "caveats": ["By our own rule, a cell is partly crystallised if its cations' strongest Bragg peak is over half a perfect crystal's. Glassy ones have 0.15 to 0.4 of it, and some lie between.", "The hybrid's gaps of these glasses can miss those of real films by about 2 eV either way. Silica's is 9.9 eV against a measured 8.9 (Afanas'ev and Stesmans, 2000), and MgO's barriers on GaN are 2.3 eV for holes and 0.1 for electrons, against a measured 1.2 and 2.8 (Supardan and colleagues, 2019)."], "percent_of_stacks_with_a_gap": 80.0, "channel_gap_ev": 3.154, "values": {"electron_barrier_ev": 4.288, "hole_barrier_ev": 2.014, "insulator_gap_ev": 9.457, "density_g_cm3": 1.843, "optical_permittivity": 2.046}, "standard_errors_of_sampling": {"electron_barrier_ev": 0.253, "hole_barrier_ev": 0.278, "insulator_gap_ev": 0.186, "density_g_cm3": 0.062, "optical_permittivity": 0.043}, "partly_crystallised_but_counted_with_the_rest": {"stacks": "0 of 10", "cells_of_the_glass": "0 of 6"}, "definitions": "The barrier for holes is the channel's valence edge less the insulator's, and that for electrons is the insulator's conduction edge less the channel's. By our own rule, the glass's valence edge passes over one filled level for every 20 anions, which in oxides usually puts it 0.2 to 0.7 eV under the highest, and with nitrogen can put it further. Its conduction edge passes over up to as many empty levels that are spread over fewer than ten atoms.", "run_times": ["r²SCAN and HSE06 on the channel's crystal in our DFT code (4 atoms): 11 s on 16 vCPUs (Intel Xeon).", "melt, quench and vibrations of the glass with PET-MAD, 6 runs (130 atoms): 2,469 to 3,295 s each on 4 vCPUs (AMD EPYC).", "r²SCAN relaxation of the glass in our DFT code, 6 runs (130 atoms): 175 to 1,091 s each on 16 vCPUs (AMD EPYC, Intel Xeon).", "levels of the glass in our DFT code, once with HSE06 and twice with dielectric-dependent PBE0, 6 runs (130 atoms): 273 to 951 s each on 16 vCPUs (AMD EPYC, Intel Xeon).", "melt and quench of the insulator on the channel with PET-MAD, 10 runs (312 atoms): 1,441 to 2,166 s each on 16 vCPUs (AMD EPYC).", "r²SCAN relaxation of the stack in our DFT code, 10 runs (402 atoms): 450 to 1,571 s each on 16 vCPUs (AMD EPYC, Intel Xeon)."]}